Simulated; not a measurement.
{"formula": "Y3MgCu4", "space_group": "R-3m", "property": "optical response and colour of a metal", "method": {"name": "r²SCAN", "program": "dft", "known_error": "In our tests on 21 metals, its reflectance near 633 nm missed the measured one by 4 percentage points in the median, but by 19 to 28 in copper, TiN and AuAl₂, and in an earlier test by 38 in VN."}, "notes": ["The spectrum is that of independent particles, without local fields or spin–orbit coupling. The free electrons' damping isn't calculated, but taken as 0.1 eV. The transitions between bands are smeared by 0.1 eV, and their lifetimes, which would smooth peaks and dips, are left out.", "A reflectance is a flat surface's at normal incidence, and the colour is that of its mirror reflection in daylight. They and ε are means over polarisations. The film is free-standing and has that mean ε, and the sunlight is AM1.5G. The sphere is far smaller than the wavelength, and a value for a range is a mean over photon energy. The dip is the lowest clear local minimum from 390 to 750 nm, and its place is only rough.", "r²SCAN puts the filled d bands of Cu too high, so any transitions from them begin too low, in a true metal by some tenths of an eV.", "The lowest plasmon is taken as the first energy at which ε₁ rises through zero with an ε₂ under 2, or under 5 if that zero is sharp. The strongest peak of energy loss can lie far higher. Over 8 eV ε₁ often grazes zero, so the plasmon can be many eV wide, and another zero could have counted. Its energy hasn't been tested against measurement."], "values": {"unscreened_plasma_energy_of_free_electrons_eV": 4.17, "least_unscreened_plasma_energy_over_polarisations_eV": 4.07, "polarisation_of_plasmon_and_onset": "none, as they are those of the mean ε", "lowest_plasmon_eV": 12.35, "interband_onset_eV": null, "reflectance_percent": {"450 nm": 34, "550 nm": 51, "633 nm": 49, "650 nm": 48}, "permittivity_at_633_nm": {"ε1": -2.9, "ε2": 9.8}, "dip_in_reflectance": {"wavelength_nm": 430, "reflectance_percent": 31}, "interband_ε2": {"0.5 eV": 85, "0.75 eV": 65, "1 eV": 34, "1.25 eV": 16, "1.5 eV": 8.5, "2 eV": 9.8, "3 eV": 7.3, "5 eV": 7.1}, "plasmonic_quality_−ε1/ε2_at_633_nm": 0.3, "colour_CIELAB": {"L*": 76, "a*": -5, "b*": 16, "C*": 17}, "sunlight_absorbed_by_an_opaque_piece_percent": 37, "daylight_through_a_10_nm_film_percent": 43, "width_of_hyperbolic_range_eV": 0.0, "absorption_of_a_small_sphere_in_water_um2_per_um3": {"400 to 700 nm": 29, "700 to 1350 nm": 6.6}, "mean_interband_ε2_from_800_to_2500_nm": 38}, "structure": {"cell": {"a": 4.794, "c": 23.553}, "sites": [["Y", "3a", 0, 0, 0], ["Y", "6c", 0, 0, 0.2448], ["Mg", "3b", 0, 0, 0.5], ["Cu", "6c", 0, 0, 0.1236], ["Cu", "6c", 0, 0, 0.377]], "relaxed_in": "r²SCAN", "starting_structure": "a calculated one from the Alexandria database"}, "ground_state": {"method": "r²SCAN", "program": "dft", "energy_above_hull_meV_per_atom": 52, "magnetic_order": "none"}, "notes_on_the_results": {"notes": ["The free electrons' plasma energy is 4.17 eV (4.1 across c and 4.4 along c). The mean ε₁ first rises through zero at 2.73 eV, but with an ε₂ of 6.1 that is too damped to count as a plasmon. The lowest zero that is sharp, or has little loss, is the plasmon at 12.35 eV.", "Up to 8 eV, the mean ε₂ of the transitions between bands has local peaks of 9.9 at 2.1 eV and 10 at 4.1 eV. It is already over 1 at 0.3 eV, the lowest energy that is looked at, so no onset is given. A clear window, in which it stays under 1 just above the plasmon, is looked for only where the plasmon lies under 5 eV.", "At 633 nm, by axis, ε is −0.82 + 9.4i across c and −7.1 + 11i along c. Depending on the polarisation, it reflects 43% across c and 61% along c, a contrast of 18 points.", "Between 0.5 and 5 eV, a small sphere of it in water absorbs with its most prominent peak at 2.64 eV, where its cross-section for each volume is 40 μm² per μm³ and ε is −2.5 + 5.1i for the polarisation that absorbs most. By 5 eV that cross-section has risen further, to 70. The sphere's plasmon needs ε₁ near −3.5 and a small ε₂.", "From 2.68 eV to 2.82 eV, ε₁ is negative for one polarisation and positive for another, and that is the widest of several such stretches. But to count as hyperbolic it has to be larger in size than ε₂ in both, and no such range is 0.05 eV wide. Within that stretch it comes nearest at 2.77 eV, where ε is 1.0 + 6.6i across c and −0.68 + 5.0i along c."]}, "run_times": {"this_property": ["r²SCAN single point with independent-particle optics (8 atoms, 500 k-points, 121 bands, k·p interpolation between the k-points): 70 s on 4 vCPUs (AMD EPYC)."]}}